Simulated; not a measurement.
{"formula": "La3NiPd3", "space_group": "Imm2", "property": "Bader charges", "method": {"name": "r²SCAN, with Bader's analysis of the density", "program": "our DFT code", "known_error": "In our tests on over 100 crystals, our DFT code's and VASP's mean charges of an element differed by 0.01 e in the median, and by about 0.3 e at most, in perchlorates, where our DFT code's match a calculation with all the electrons."}, "notes": ["Sites are numbered by element in the order of the structure's list, and are given only where an element's atoms differ by 0.05 e or more.", "A Bader charge is not an oxidation state: in a salt it's usually smaller, and in an alloy it also counts how the atoms share the space.", "Our own script averages the atoms' charges, and gives any maximum of the density on a bond between two like atoms of a non-metal or metalloid to those atoms.", "Electrons between the atoms, as in an electride, count as an atom's unless the density has a maximum there."], "structure": {"cell": {"a": 4.014, "b": 4.406, "c": 18.683}, "sites": [["La", "2a", 0, 0, 0], ["La", "2a", 0, 0, 0.3592], ["La", "2b", 0, 0.5, 0.1756], ["Ni", "2b", 0, 0.5, 0.6061], ["Pd", "2a", 0, 0, 0.5317], ["Pd", "2a", 0, 0, 0.8323], ["Pd", "2b", 0, 0.5, 0.7385]], "relaxed_in": "r²SCAN", "starting_structure": "a calculated one from the Alexandria database"}, "values": {"mean_charges_e": {"La": 1.41, "Ni": -0.64, "Pd": -1.19}, "charges_of_unlike_sites_e": {"La1": 1.3, "La2": 1.38, "La3": 1.55, "Pd1": -1.3, "Pd2": -1.25, "Pd3": -1.03}, "mean_basin_volumes_Å3": {"La": 23.1, "Ni": 18.0, "Pd": 26.0}}, "ground_state": {"method": "r²SCAN", "program": "our DFT code", "energy_above_hull_meV_per_atom": 47, "magnetic_order": "none"}, "run_times": {"this_property": ["Our DFT code, r²SCAN single point with Bader charges (7 atoms, 560 k-points): 81 s on 4 vCPUs (Intel Xeon)."]}}